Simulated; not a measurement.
{"formula": "Ba2YCu3O6", "space_group": "P4/mmm", "property": "pair of antisites", "of": {"defect": "Ba and Y on each other's sites", "charge": 0}, "method": {"name": "r²SCAN supercell, relaxed in a fixed cell", "program": "dft", "known_error": "It wasn't checked against measurement; in our tests larger cells changed it by up to 0.52 eV, and may change it by more where the two atoms aren't neighbours or leave their sites."}, "notes": ["Two nearby atoms of unlike elements, from among Ba, Cu and Y, were exchanged in an antiferromagnetic supercell of 96 atoms that repeats every 10.9 Å, and all atoms were relaxed in the fixed cell.", "Only the neutral defect was calculated, though in a crystal with a gap a charged one may cost less.", "An element's sites are numbered in the order in which the structure lists them.", "The remaining notes are on the crystal's structure and ground state.", "r²SCAN can choose the wrong magnetic order, or give one to a crystal that really has none."], "caution": "The crystal's structure or ground state is in some doubt; see the notes after the results.", "values": {"energy_to_exchange_two_nearby_atoms_eV": 2.19}, "structure": {"cell": {"a": 3.846, "c": 11.898}, "sites": [["Ba", "2g", 0, 0, 0.3061], ["Y", "1a", 0, 0, 0], ["Cu", "1d", 0.5, 0.5, 0.5], ["Cu", "2h", 0.5, 0.5, 0.1352], ["O", "2h", 0.5, 0.5, 0.3489], ["O", "4i", 0, 0.5, 0.1205]], "relaxed_in": "r²SCAN", "starting_structure": "a calculated one from the Materials Project"}, "ground_state": {"method": "r²SCAN", "program": "dft", "energy_above_hull_meV_per_atom": 0, "magnetic_order": "antiferromagnetic"}, "notes_on_the_results": {"notes": ["The cheapest pair that stays exchanged is Ba–Y (3.64 Å), whose exchange takes 2.19 eV.", "The mean distance to the atoms that were nearest to each site goes from 2.85 to 2.52 Å with Y on Ba's site (8 O, which end at 2.36 to 2.68 Å) and from 2.40 to 2.62 Å with Ba on Y's site (8 O). The distances that shorten by 0.4 Å or more, to under 3.6 Å, are 4 O–Y from 2.77 to 2.36 Å and 4 O–O from 3.85 to 3.20 Å.", "The crystal's gap in r²SCAN is 0.15 eV, and the swap leaves no level deep in it, and no free electrons or holes.", "A learned potential (PET-OMat) gave DFT its first guesses, and found no other low minimum by pushing the atoms around this pair, leaving aside any in which it goes back. Also relaxed: Cu2–Y (3.16 Å), 1.01 eV higher; Ba–Cu2 (6.41 Å) from a pushed guess, 3.01 eV higher; Ba–Cu2 (6.41 Å) from its first guess, 3.03 eV higher; Ba–Cu2 (5.91 Å) from its first guess, 3.46 eV higher; Ba–Cu2 (5.91 Å) from a pushed guess, 3.52 eV higher. Ba–Cu2 (3.40 Å) doesn't count, since on relaxing one of the two atoms goes back to its own site. Further pairs were relaxed only with that potential, which puts Ba–Cu1 (3.57 Å) and Cu1–Y (6.54 Å) higher, though it can misrank them.", "The remaining notes are on the crystal's structure and ground state.", "Without a U, the gap in r²SCAN of a compound with moments on an open d shell can be several times too narrow."]}, "run_times": {"this_property": ["The learned potential PET-OMat, relaxations of a supercell with an antisite pair, 2 runs (96 atoms): 78 s (2 defect positions) and 81 s (5 defect positions) on 16 vCPUs (AMD EPYC).", "r²SCAN relaxation in a fixed cell, 9 runs (96 atoms, 8 k-points, spin-polarised): from 87 s (5 steps) to 4.5 min (15 steps) on 16 vCPUs (AMD EPYC), summing to 23 min.", "r²SCAN single point, 19 runs (spin-polarised): from 22 s (24 atoms, 144 k-points) to 7.8 min (96 atoms, 36 k-points) on 16 vCPUs (AMD EPYC), summing to 39 min.", "r²SCAN single point (24 atoms, 32 k-points, spin-polarised): 27 s on 4 vCPUs (AMD EPYC).", "Together these used 17 vCPU-hours.", "Its runs, timed or not, include those on the perfect crystal."]}}